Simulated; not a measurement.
{"formula": "Rb2Se2O7", "space_group": "C2/c", "property": "Bader charges", "method": {"name": "r²SCAN, with Bader's analysis of the density", "program": "our DFT code", "known_error": "In our tests on over 100 crystals, our DFT code's and VASP's mean charges of an element differed by 0.01 e in the median, and by about 0.3 e at most, in perchlorates, where our DFT code's match a calculation with all the electrons."}, "notes": ["Sites are numbered by element in the order of the structure's list, and are given only where an element's atoms differ by 0.05 e or more.", "A Bader charge is not an oxidation state: in a salt it's usually smaller, and in an alloy it also counts how the atoms share the space.", "Our own script averages the atoms' charges, and gives any maximum of the density on a bond between two like atoms of a non-metal or metalloid to those atoms.", "The remaining notes are on the crystal's structure and ground state.", "The gap in r²SCAN is typically 20 to 30% too narrow, by our tests."], "caution": "The crystal's structure or ground state is in some doubt; see the notes after the results.", "values": {"mean_charges_e": {"Rb": 0.91, "Se": 2.89, "O": -1.09}, "charges_of_unlike_sites_e": {"O1": -1.03, "O2": -1.1, "O3": -1.11, "O4": -1.08}, "mean_basin_volumes_Å3": {"Rb": 26.1, "Se": 9.0, "O": 18.5}}, "structure": {"cell": {"a": 13.161, "b": 7.807, "c": 7.807, "beta": 94.01}, "sites": [["Rb", "8f", 0.1453, 0.1457, 0.3601], ["Se", "8f", 0.1046, 0.3232, 0.8645], ["O", "4e", 0, 0.5656, 0.25], ["O", "8f", 0.0561, 0.2066, 0.0101], ["O", "8f", 0.1574, 0.2062, 0.7239], ["O", "8f", 0.1729, 0.4837, 0.9343]], "relaxed_in": "r²SCAN", "starting_structure": "a calculated one from the Materials Project"}, "ground_state": {"method": "r²SCAN", "program": "our DFT code", "energy_above_hull_meV_per_atom": 0, "magnetic_order": "none"}, "notes_on_the_results": {"notes": ["The remaining notes are on the crystal's structure and ground state.", "Learned potentials relaxed some other structures of this formula and put them higher, and DFT didn't calculate them, so one may still be lower."]}, "run_times": {"this_property": ["Our DFT code, r²SCAN single point with Bader charges (22 atoms, 5×5×5 k-mesh): 16 s on 16 vCPUs (AMD EPYC)."]}}